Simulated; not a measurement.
{"formula": "Ca3Co2Cu2As4", "space_group": "P-3m1", "property": "plasma frequency and Fermi velocity", "method": {"name": "r²SCAN", "program": "The DFT code and BoltzTraP2 26.3.1", "known_error": "In our tests on 28 metals, its plasma frequencies missed the measured ones by 13% in the median and were mostly too high, most of all in the magnets Fe and FeSn, at 1.7 and 2.6 times the measured."}, "notes": ["BoltzTraP2 interpolated the bands from 8382 irreducible k-points. The sums over the Fermi surface are at 300 K, without spin–orbit coupling, averaged over magnetic domains. The plasma frequency is Drude's, unscreened. All electrons are taken to have one mean free path λ, which isn't calculated. Correlations that make electrons heavier are left out.", "These are the figures of the magnetic order that is given, and can change much with that order.", "The remaining notes are on the crystal's structure and ground state.", "r²SCAN puts the magnetic metals Cr, Fe and Co too low in energy beside many of their compounds, so one that has been made can seem unstable, most of all where that element is among its competing phases.", "r²SCAN can give a metal moments that are too large, or that the real one lacks, and can choose the wrong order."], "values": {"plasma_frequency_eV": 2.04, "rms_fermi_velocity_1e5_m_per_s": 2.98, "resistivity_times_mean_free_path_1e-16_ohm_m2": 39.7, "lowest_plasma_frequency_eV": 0.3, "highest_plasma_frequency_eV": 2.49, "resistivity_times_mean_free_path_along_best_axis_1e-16_ohm_m2": 26.8, "resistivity_times_mean_free_path_along_worst_axis_1e-16_ohm_m2": null}, "structure": {"cell": {"a": 4.076, "c": 14.796}, "sites": [["Ca", "1a", 0, 0, 0], ["Ca", "2c", 0, 0, 0.2778], ["Co", "2d", "1/3", "2/3", 0.4415], ["Cu", "2d", "1/3", "2/3", 0.8595], ["As", "2d", "1/3", "2/3", 0.1362], ["As", "2d", "1/3", "2/3", 0.601]], "relaxed_in": "r²SCAN", "starting_structure": "a calculated one from the Alexandria database"}, "ground_state": {"method": "r²SCAN", "program": "dft", "energy_above_hull_meV_per_atom": 39, "magnetic_order": "antiferromagnetic"}, "notes_on_the_results": {"notes": ["The plasma frequency is 2.49 eV in the ab plane and 0.30 along c, with a root mean square of 2.04. On their own k-mesh, these sums have 0.35 states per eV and atom at the Fermi level.", "The resistivity times λ is 26.8 × 10⁻¹⁶ Ω m² in the ab plane and 1000 along c, with a harmonic mean of 39.7. A product of over 999 isn't given as a value, since it is only rough, and the k-mesh's noise can make it far too low."]}, "run_times": {"this_property": ["r²SCAN single point with band energies, 45 runs (22 atoms, 240 k-points, spin-polarised): from 74 s (bands at 59 k-points) to 9.1 min (bands at 349 k-points) on 16 vCPUs, summing to 2.7 h.", "BoltzTraP2, band interpolation and Boltzmann transport, 5 runs (22 atoms): from 3 s (20 bands, 59 irreducible k-points) to 61 s (20 bands, 2,806 irreducible k-points) on 4 vCPUs (AMD EPYC), summing to 86 s.", "BoltzTraP2, band interpolation and Boltzmann transport (22 atoms, 20 bands, 8,382 irreducible k-points): 3.9 min on 32 vCPUs (AMD EPYC).", "Together these used 45 vCPU-hours."]}}